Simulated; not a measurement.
{"formula": "KLiGa2H8", "space_group": "R-3", "property": "band gap", "method": {"name": "HSE06, without phonons or spin–orbit coupling, but for the values that name the coupling", "program": "dft"}, "notes": ["HSE06's band edges were sought on its k-mesh, at points where the ground state's bands lie at or near their edges, and where its own levels pointed to a narrower gap. So a place that symmetry doesn't fix is usually taken from those bands, and is only rough.", "Coordinates of k are in the reciprocal axes of the conventional cell."], "structure": {"cell": {"a": 4.855, "c": 22.716}, "sites": [["K", "3a", 0, 0, 0], ["Li", "3b", 0, 0, 0.5], ["Ga", "6c", 0, 0, 0.2406], ["H", "6c", 0, 0, 0.3109], ["H", "18f", 0.0136, 0.3645, 0.887]], "relaxed_in": "r²SCAN", "starting_structure": "a calculated one, made by putting other elements into a structure from the Materials Project or the Crystallography Open Database and relaxing it with the learned potential PET-OMat"}, "values": {"band_gap_eV": 6.14, "gap_type": "indirect", "valence_top_at": "near k = (0.18, −0.17, 0.35)", "conduction_bottom_at": "zone-boundary point k = (0, 0.5, 1)", "least_direct_gap_eV": 6.41, "least_direct_gap_at": "near k = (0.34, −0.32, 1.02)", "band_gap_with_spin_orbit_eV": 6.14}, "ground_state": {"method": "r²SCAN", "program": "dft", "energy_above_hull_meV_per_atom": 11, "band_gap_eV": 5.48, "magnetic_order": "none"}, "notes_on_the_results": {"notes": ["Spin–orbit coupling doesn't change the gap in r²SCAN on this structure, and so is taken not to change HSE06's."], "on_the_method": {"known_error": "In our tests on 19 crystals other than halides to which it gave over 6 eV, HSE06 missed the measured gap, mostly an edge of absorption, by 0.65 eV on average, and was usually too narrow."}}, "run_times": {"this_property": ["HSE06 single point with band energies (12 atoms, 32 k-points, bands at 3 k-points): 9 s on 16 vCPUs (Intel Xeon).", "r²SCAN+SOC single point with band energies (12 atoms, 64 k-points, with a search for the band edges over many further k-points): 8 s on 16 vCPUs (Intel Xeon).", "Together these used 4.5 vCPU-minutes.", "Of these, the runs added for a study of the band edges with spin–orbit coupling (methods run: r²SCAN+SOC) used 2.1 vCPU-minutes.", "A calculation may also rest on runs that weren't added for it."]}}